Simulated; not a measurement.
{"formula": "NiAl3", "space_group": "Pnma", "property": "core-level binding energy in X-ray photoemission", "of": {"line": "Al 2p3/2"}, "method": {"name": "HSE06 without the valence electrons' spin–orbit coupling, with a core electron lifted to the Fermi level on one atom in a supercell of 32 atoms, and the valence electrons relaxed (ΔSCF)", "program": "dft", "known_error": "In our tests without moments, this calculation in HSE06 missed 25 measured lines of B to Ti by 0.45 eV on average, mostly on the low side."}, "notes": ["The sites of Al are numbered as the structure lists them, and a value without a site is the mean over its atoms.", "The energies are the calculation's own, with no measured line to set their scale. In the supercell, the DFT code's search for a lower state of the electrons was off. Satellites, vibrations and surfaces are left out."], "structure": {"cell": {"a": 6.587, "b": 7.305, "c": 4.761}, "sites": [["Ni", "4c", 0.1296, 0.25, 0.0558], ["Al", "4c", 0.4902, 0.25, 0.916], ["Al", "8d", 0.1707, 0.5568, 0.8657]], "relaxed_in": "r²SCAN", "starting_structure": "a calculated one from the Materials Project"}, "values": {"binding_energy_from_the_fermi_level_eV": 72.72, "binding_energy_from_the_fermi_level_by_site_eV": {"Al1": 72.81, "Al2": 72.68}, "counted_from": "the Fermi level"}, "ground_state": {"method": "r²SCAN", "program": "dft", "energy_above_hull_meV_per_atom": 0, "magnetic_order": "none"}, "notes_on_the_results": {"notes": ["The same calculation in plain r²SCAN gives a mean of 74.22 eV. Part of that difference is the core's own, and alike in all of the element's crystals."]}, "run_times": {"this_property": ["HSE06 single point (16 atoms, 128 k-points): 2.1 min on 16 vCPUs (AMD EPYC).", "HSE06 ΔSCF core-level binding energy from a ground state and a spin-polarised core-hole run, 2 runs (32 atoms, 4×4×4 k-mesh): 16 to 30 min each on 32 vCPUs.", "r²SCAN single point (16 atoms, 128 k-points): 9 s on 4 vCPUs (AMD EPYC).", "r²SCAN ΔSCF core-level binding energy from a ground state and a spin-polarised core-hole run, 2 runs (32 atoms, 4×4×4 k-mesh): 75 to 95 s each on 16 vCPUs (AMD EPYC).", "Together these used 26 vCPU-hours."]}}